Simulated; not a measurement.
{"formula": "CaLa2Ni9", "space_group": "R-3m", "property": "plasma frequency and Fermi velocity", "method": {"name": "r²SCAN", "program": "The DFT code and BoltzTraP2 26.3.1", "known_error": "In our tests on 28 metals, its plasma frequencies missed the measured ones by 13% in the median and were mostly too high, most of all in the magnets Fe and FeSn, at 1.7 and 2.6 times the measured."}, "notes": ["BoltzTraP2 interpolated the bands from 826 irreducible k-points. The sums over the Fermi surface are at 300 K, without spin–orbit coupling. The plasma frequency is Drude's, unscreened. All electrons are taken to have one mean free path λ, which isn't calculated. Correlations that make electrons heavier are left out.", "These are the figures of the magnetic order that is given, and can change much with that order."], "caution": "The crystal's structure or ground state is in some doubt; see the notes after the results.", "values": {"plasma_frequency_eV": 2.46, "rms_fermi_velocity_1e5_m_per_s": 2.48, "resistivity_times_mean_free_path_1e-16_ohm_m2": 21.9, "lowest_plasma_frequency_eV": 2.03, "highest_plasma_frequency_eV": 2.66, "resistivity_times_mean_free_path_along_best_axis_1e-16_ohm_m2": 19.6, "resistivity_times_mean_free_path_along_worst_axis_1e-16_ohm_m2": 28.4, "spin_polarisation_of_current_percent": -15}, "structure": {"cell": {"a": 4.984, "c": 24.682}, "sites": [["Ca", "3a", 0, 0, 0], ["La", "6c", 0, 0, 0.1363], ["Ni", "3b", 0, 0, 0.5], ["Ni", "6c", 0, 0, 0.3324], ["Ni", "18h", 0.1661, 0.8339, 0.4119]], "relaxed_in": "r²SCAN", "starting_structure": "a calculated one from the Open Quantum Materials Database"}, "ground_state": {"method": "r²SCAN", "program": "dft", "energy_above_hull_meV_per_atom": 21, "magnetic_order": "ferromagnetic", "kind_of_order_is_decided_in_this_method": false}, "notes_on_the_results": {"notes": ["The plasma frequency is 2.66 eV in the ab plane and 2.03 along c, with a root mean square of 2.46.", "The resistivity times λ is 19.6 × 10⁻¹⁶ Ω m² in the ab plane and 28.4 along c, with a harmonic mean of 21.9.", "The mean plasma frequency is 1.61 eV for the majority spin and 1.87 eV for the minority spin, which add in squares. In these sums the two spins have 0.13 and 0.43 states per eV and atom, with root-mean-square velocities of 3.35 and 2.14 × 10⁵ m/s. With one relaxation time, the current's spin polarisation is 15%, in favour of the minority spin.", "The remaining notes are on the crystal's structure and ground state.", "Another structure of this formula, one built by analogy with a form of La₂MgNi₉, in space group R3m, lies 17 meV per atom below the crystal.", "The magnetic order is undecided, since the lowest states are too close to rank with confidence. DFT often gives a metal weak moments that the real one lacks, so this one's may not be real."]}, "run_times": {"this_property": ["r²SCAN single point with band energies, 9 runs (12 atoms, 512 k-points, spin-polarised): from 16 s (bands at 58 k-points) to 66 s (bands at 320 k-points) on 16 vCPUs, summing to 5.8 min.", "BoltzTraP2, band interpolation and Boltzmann transport, 4 runs (12 atoms, 19 bands): from 7 s (58 irreducible k-points) to 13 s (826 irreducible k-points) on 4 vCPUs (AMD EPYC), summing to 35 s.", "Together these used 95 vCPU-minutes."]}}